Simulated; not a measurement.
{"material": "amorphous Al₂Ti₂O₇ on monolayer WS₂", "family": "amorphous insulators on monolayer channels", "design": {"channel": "WS2", "host": "Ti", "guest": "Al", "share": 0.5, "nitrogen": 0}, "what": "one cell of amorphous Al₂Ti₂O₇", "formula": "Al20Ti20O70", "method": "Quenched from the melt with the learned potential PET-MAD, which also gave the vibrations, and relaxed with its cell in r²SCAN (our DFT code). The gap with vibrations is from one snapshot, so its difference from the gap at rest is noisy. A gap is at Γ. It passes over one filled level for every 20 anions, and up to as many empty ones that are spread over fewer than ten atoms. The optical permittivity is from r²SCAN in VASP.", "check_against_measurements": {"summary": "This method failed its check, against 20 barriers for holes by photoemission on MoS₂ and WS₂ of one or more layers. A change of insulator was 1.31 eV off (root mean square), where 0.5 was allowed and predicting no change gives 1.28. The values were 1.0 eV off, and the worst, one each of TiO₂ and ZnO, 2.5 eV. Three changes of channel on silica were 0.95 eV off, against 0.57. Six conduction edges by internal photoemission were from 0.4 eV too low to 1.4 eV too high. These figures are from before hydrogen was tethered to the anions in the melt. The channel's gap, which the barrier for electrons subtracts, is unchecked, as are the density, the permittivity and the bonds.", "properties": {}}, "caveats": ["By our own rule, a cell is partly crystallised if its cations' strongest Bragg peak is over half a perfect crystal's. Glassy ones have 0.15 to 0.4 of it, and some lie between.", "The hybrid's gaps of these glasses can miss those of real films by about 2 eV either way. Silica's is 9.9 eV against a measured 8.9 (Afanas'ev and Stesmans, 2000)."], "quench_ps": 13.8, "partly_crystallised": false, "density_g_cm3": 3.192, "optical_permittivity_zz": 3.682, "gap_ev": {"r2scan": 3.487, "hse06": 4.737, "dielectric_dependent_pbe0": 5.729, "dielectric_dependent_pbe0_with_vibrations": 5.547}, "cations": {"Al": {"anions_around": 4.65, "median_bond_angstrom": 1.82}, "Ti": {"anions_around": 5.3, "median_bond_angstrom": 1.901}}, "largest_force_left_ev_angstrom": 0.045, "structure_from_learned_potential": {"lattice_angstrom": [[11.147, 0.0, 0.0], [0.0, 11.147, 0.0], [0.0, 0.0, 11.147]], "sites_fractional": [["O", 0.0424, 0.7639, 0.77], ["Ti", 0.7727, 0.9365, 0.1063], ["O", 0.5348, 0.0263, 0.2658], ["O", 0.4696, 0.6709, 0.8469], ["O", 0.2515, 0.7141, 0.8875], ["Ti", 0.684, 0.6677, 0.078], ["Ti", 0.0306, 0.0414, 0.0375], ["Ti", 0.5475, 0.8623, 0.2932], ["Ti", 0.3177, 0.3693, 0.0563], ["O", 0.8481, 0.9625, 0.4793], ["Al", 0.3449, 0.5747, 0.5529], ["O", 0.0967, 0.1248, 0.169], ["O", 0.1618, 0.3358, 0.0542], ["O", 0.9449, 0.5432, 0.917], ["O", 0.8226, 0.8752, 0.7131], ["O", 0.5122, 0.0942, 0.0188], ["Al", 0.9592, 0.5703, 0.0735], ["O", 0.5009, 0.6417, 0.5668], ["O", 0.0357, 0.3326, 0.6449], ["O", 0.0418, 0.6118, 0.209], ["Al", 0.3031, 0.8569, 0.1536], ["Al", 0.1253, 0.037, 0.5505], ["Al", 0.3142, 0.1895, 0.812], ["O", 0.7931, 0.3337, 0.5915], ["O", 0.7474, 0.0321, 0.9768], ["O", 0.1504, 0.8687, 0.2049], ["O", 0.3924, 0.494, 0.694], ["Al", 0.7607, 0.3968, 0.0785], ["O", 0.1475, 0.4791, 0.789], ["O", 0.696, 0.0793, 0.5813], ["Ti", 0.8036, 0.2044, 0.2458], ["Al", 0.1282, 0.7742, 0.6345], ["O", 0.5631, 0.6769, 0.3172], ["O", 0.1935, 0.1747, 0.5164], ["O", 0.7471, 0.7884, 0.9766], ["Ti", 0.9785, 0.4665, 0.7872], ["O", 0.6906, 0.1913, 0.3821], ["Al", 0.4377, 0.1066, 0.1677], ["O", 0.9895, 0.0733, 0.6309], ["O", 0.7775, 0.0301, 0.2506], ["Al", 0.8496, 0.7212, 0.6425], ["O", 0.9377, 0.9173, 0.1072], ["O", 0.4428, 0.3333, 0.3663], ["O", 0.3082, 0.019, 0.198], ["Ti", 0.2808, 0.5647, 0.8022], ["Al", 0.8373, 0.0161, 0.6412], ["Al", 0.9145, 0.6179, 0.3048], ["Al", 0.7152, 0.8303, 0.8248], ["O", 0.6153, 0.8859, 0.4381], ["O", 0.3441, 0.5813, 0.3886], ["O", 0.7061, 0.693, 0.7452], ["Ti", 0.5972, 0.3299, 0.4088], ["O", 0.9088, 0.5023, 0.4075], ["Al", 0.6165, 0.6374, 0.4581], ["Ti", 0.9991, 0.2048, 0.7437], ["O", 0.1578, 0.3533, 0.2892], ["O", 0.7004, 0.5242, 0.0106], ["O", 0.9795, 0.1017, 0.8969], ["O", 0.9234, 0.4147, 0.1135], ["O", 0.988, 0.7707, 0.5504], ["O", 0.8992, 0.5615, 0.6681], ["O", 0.0208, 0.7214, 0.0258], ["O", 0.3891, 0.2535, 0.1491], ["Ti", 0.5614, 0.6103, 0.73], ["Al", 0.0284, 0.7763, 0.177], ["O", 0.2585, 0.4278, 0.5141], ["O", 0.7074, 0.3382, 0.2155], ["O", 0.3908, 0.8135, 0.2817], ["O", 0.5775, 0.2309, 0.7772], ["O", 0.1893, 0.9129, 0.6108], ["Ti", 0.3025, 0.4155, 0.3431], ["O", 0.2391, 0.6591, 0.6363], ["Al", 0.3882, 0.6796, 0.9883], ["Ti", 0.4086, 0.6377, 0.2373], ["O", 0.3993, 0.8573, 0.0203], ["O", 0.9391, 0.2512, 0.3071], ["Ti", 0.0468, 0.303, 0.1824], ["O", 0.6084, 0.4594, 0.7353], ["O", 0.9187, 0.3176, 0.847], ["O", 0.6642, 0.8323, 0.1762], ["O", 0.3526, 0.479, 0.1923], ["Ti", 0.7028, 0.0244, 0.4228], ["O", 0.5138, 0.6511, 0.0945], ["O", 0.8881, 0.1845, 0.0885], ["Al", 0.6918, 0.2234, 0.6579], ["O", 0.8103, 0.1427, 0.7539], ["Ti", 0.4652, 0.9654, 0.9144], ["O", 0.2946, 0.6951, 0.1254], ["O", 0.3567, 0.0427, 0.8302], ["O", 0.5666, 0.2918, 0.5639], ["O", 0.5846, 0.9151, 0.8242], ["O", 0.6584, 0.4807, 0.4423], ["Ti", 0.2019, 0.3022, 0.6088], ["Al", 0.1624, 0.0162, 0.2652], ["Ti", 0.1103, 0.7904, 0.9082], ["Al", 0.5487, 0.2295, 0.9328], ["O", 0.1619, 0.1999, 0.7735], ["Al", 0.9673, 0.873, 0.4312], ["O", 0.9362, 0.7795, 0.3115], ["O", 0.0835, 0.9849, 0.401], ["O", 0.3542, 0.2693, 0.6824], ["O", 0.395, 0.2828, 0.9186], ["O", 0.7604, 0.6669, 0.5165], ["Ti", 0.8153, 0.4828, 0.5349], ["Al", 0.4915, 0.3532, 0.6957], ["O", 0.1387, 0.9432, 0.9693], ["O", 0.6942, 0.2807, 0.9812], ["Ti", 0.8213, 0.1734, 0.9292], ["O", 0.8214, 0.6262, 0.1712], ["O", 0.3367, 0.5145, 0.954]]}, "structure_after_r2scan": {"lattice_angstrom": [[10.972, -0.049, 0.658], [-0.049, 11.135, -0.09], [0.658, -0.09, 11.183]], "sites_fractional": [["O", 0.047, 0.7679, 0.7923], ["Ti", 0.7904, 0.9497, 0.1069], ["O", 0.5452, 0.0458, 0.2286], ["O", 0.4631, 0.6774, 0.8403], ["O", 0.2407, 0.7216, 0.9045], ["Ti", 0.6736, 0.6603, 0.0986], ["Ti", 0.0323, 0.0498, 0.0153], ["Ti", 0.5492, 0.895, 0.281], ["Ti", 0.3154, 0.3878, 0.0579], ["O", 0.8586, 0.9286, 0.4965], ["Al", 0.3535, 0.5841, 0.5575], ["O", 0.078, 0.1123, 0.1501], ["O", 0.1587, 0.3587, 0.1033], ["O", 0.9154, 0.559, 0.9254], ["O", 0.8397, 0.8735, 0.7268], ["O", 0.4988, 0.0884, 0.9907], ["Al", 0.9371, 0.5634, 0.0824], ["O", 0.509, 0.6526, 0.5486], ["O", 0.0473, 0.3463, 0.6421], ["O", 0.0368, 0.5556, 0.2175], ["Al", 0.3093, 0.87, 0.1584], ["Al", 0.1324, 0.0443, 0.5402], ["Al", 0.3049, 0.1925, 0.8031], ["O", 0.8055, 0.3156, 0.5941], ["O", 0.7401, 0.985, 0.9538], ["O", 0.1479, 0.8751, 0.1849], ["O", 0.402, 0.5078, 0.6995], ["Al", 0.7443, 0.3737, 0.0929], ["O", 0.1369, 0.4942, 0.8048], ["O", 0.7035, 0.0665, 0.5983], ["Ti", 0.8128, 0.1815, 0.257], ["Al", 0.1313, 0.7827, 0.6479], ["O", 0.5728, 0.6601, 0.2924], ["O", 0.2153, 0.1768, 0.509], ["O", 0.7269, 0.7409, 0.9637], ["Ti", 0.9631, 0.4856, 0.7908], ["O", 0.7002, 0.1658, 0.3969], ["Al", 0.4419, 0.1215, 0.1471], ["O", 0.9888, 0.0863, 0.6243], ["O", 0.8099, 0.0033, 0.2763], ["Al", 0.8491, 0.7227, 0.6292], ["O", 0.942, 0.9044, 0.0451], ["O", 0.4471, 0.3221, 0.3638], ["O", 0.3076, 0.0372, 0.1949], ["Ti", 0.2703, 0.5802, 0.8088], ["Al", 0.8438, 0.0098, 0.6499], ["Al", 0.8937, 0.619, 0.3309], ["Al", 0.715, 0.8323, 0.8373], ["O", 0.6011, 0.9004, 0.4287], ["O", 0.3432, 0.5946, 0.3965], ["O", 0.6991, 0.7119, 0.717], ["Ti", 0.6015, 0.3139, 0.4003], ["O", 0.9081, 0.4783, 0.4051], ["Al", 0.6282, 0.6262, 0.4297], ["Ti", 0.987, 0.2222, 0.7394], ["O", 0.1627, 0.37, 0.3346], ["O", 0.6748, 0.5044, 0.0606], ["O", 0.965, 0.1302, 0.8952], ["O", 0.9014, 0.4052, 0.1141], ["O", 0.0046, 0.7604, 0.5592], ["O", 0.8859, 0.5622, 0.6608], ["O", 0.0385, 0.6945, 0.056], ["O", 0.4449, 0.2763, 0.1082], ["Ti", 0.5577, 0.6269, 0.7083], ["Al", 0.1053, 0.7145, 0.1917], ["O", 0.2803, 0.4381, 0.5306], ["O", 0.698, 0.3025, 0.2327], ["O", 0.3983, 0.8259, 0.2739], ["O", 0.5724, 0.2671, 0.7885], ["O", 0.1867, 0.9185, 0.5986], ["Ti", 0.3123, 0.4219, 0.3589], ["O", 0.247, 0.6706, 0.6527], ["Al", 0.3779, 0.6885, 0.9895], ["Ti", 0.4119, 0.6428, 0.24], ["O", 0.3895, 0.8572, 0.0141], ["O", 0.9426, 0.2545, 0.3006], ["Ti", 0.0377, 0.3844, 0.2378], ["O", 0.6301, 0.4805, 0.6785], ["O", 0.901, 0.3395, 0.8369], ["O", 0.6739, 0.8405, 0.1709], ["O", 0.3605, 0.483, 0.2008], ["Ti", 0.7247, 0.0048, 0.4407], ["O", 0.4986, 0.6653, 0.0862], ["O", 0.8377, 0.1221, 0.0931], ["Al", 0.686, 0.2163, 0.6629], ["O", 0.7992, 0.1432, 0.7608], ["Ti", 0.4499, 0.9643, 0.8913], ["O", 0.2726, 0.6967, 0.1511], ["O", 0.3623, 0.0493, 0.8009], ["O", 0.5761, 0.2795, 0.5634], ["O", 0.583, 0.9107, 0.8098], ["O", 0.659, 0.4672, 0.433], ["Ti", 0.2129, 0.3006, 0.6094], ["Al", 0.1472, 0.0231, 0.246], ["Ti", 0.0905, 0.8017, 0.9333], ["Al", 0.5211, 0.2445, 0.9476], ["O", 0.155, 0.206, 0.7623], ["Al", 0.9956, 0.8574, 0.4351], ["O", 0.9948, 0.7484, 0.3225], ["O", 0.0908, 0.9876, 0.3965], ["O", 0.3599, 0.2828, 0.6822], ["O", 0.3572, 0.2804, 0.9208], ["O", 0.7793, 0.6682, 0.4694], ["Ti", 0.8041, 0.4638, 0.5462], ["Al", 0.4993, 0.3682, 0.6869], ["O", 0.1506, 0.9603, 0.9381], ["O", 0.6833, 0.2633, 0.9903], ["Ti", 0.7911, 0.1417, 0.9283], ["O", 0.8188, 0.6318, 0.1934], ["O", 0.3275, 0.5242, 0.9634]]}, "run_times": ["r²SCAN and HSE06 on the channel in our DFT code, 2 runs (3 to 12 atoms): 22 to 28 s each on 16 vCPUs (AMD EPYC, Intel Xeon).", "melt, quench and vibrations of the glass with PET-MAD, 6 runs (110 atoms): 818 to 1,363 s each on 4 vCPUs (Intel Xeon).", "r²SCAN relaxation of the glass in our DFT code, 6 runs (110 atoms): 114 to 442 s each on 16 vCPUs (AMD EPYC, Intel Xeon).", "levels of the glass in our DFT code, once with HSE06 and twice with dielectric-dependent PBE0, 6 runs (110 atoms): 258 to 387 s each on 16 vCPUs (AMD EPYC, Intel Xeon).", "melt and quench of the film with PET-MAD, 16 runs (133 atoms): 1,042 to 1,941 s each on 4 vCPUs (Intel Xeon).", "relaxation of the sheet on the film with PET-MAD and D3, 16 runs (169 atoms): 486 to 918 s each on 4 vCPUs (AMD EPYC).", "r²SCAN+rVV10 relaxation of the stack in our DFT code, 16 runs (169 atoms): 56 to 456 s each on 16 vCPUs (AMD EPYC, Intel Xeon)."]}